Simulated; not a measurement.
{"formula": "Li4AsF", "space_group": "Cmc2_1", "property": "relaxed structure and formation energy", "method": {"name": "r²SCAN", "program": "dft", "known_error": "On compounds other than oxides and halides in our tests, it missed measured formation enthalpies by 0.06 eV per atom and volumes by 1.6% on average. Its competing phases and elements may have used any of our builds. Put on one zero, their energies agreed within 0.13 meV per atom in nine of ten, but about one magnetic run in fifty ended in another state."}, "notes": ["A learned potential took the relaxation's first steps, and DFT finished it. No distortion of lower symmetry was looked for, except any that an order of spins or orbitals brings, so the crystal may be unstable against one.", "The hull is built from a list of measured and predicted phases of these elements, in the same method. Most of those were relaxed by a learned potential and then loosely by DFT, which in a few left the potential's cell as it was.", "A label such as Li1 counts that element's sites, in the structure's order.", "The formation energy is relative to bcc Li, black As (not its usual form) and F₂ molecules.", "Our list of phases has no other structure of this formula, so none was compared.", "The gap in r²SCAN is typically 20 to 30% too narrow, by our tests."], "structure": {"cell": {"a": 4.317, "b": 13.505, "c": 5.404}, "sites": [["Li", "4a", 0, 0.0322, 0], ["Li", "4a", 0, 0.1779, 0.4019], ["Li", "4a", 0, 0.2017, 0.8941], ["Li", "4a", 0, 0.4272, 0.1644], ["As", "4a", 0, 0.3638, 0.6492], ["F", "4a", 0, 0.0864, 0.6712]], "relaxed_in": "r²SCAN", "before_relaxation": {"source": "a calculated one from the Alexandria database", "space_group": "Cmc2_1", "cell": {"a": 4.344, "b": 13.673, "c": 5.46}, "sites": [["Li", "4a", 0, 0.0337, 0], ["Li", "4a", 0, 0.1791, 0.396], ["Li", "4a", 0, 0.203, 0.8913], ["Li", "4a", 0, 0.4258, 0.1593], ["As", "4a", 0, 0.3635, 0.6445], ["F", "4a", 0, 0.0867, 0.6672]]}}, "values": {"formation_energy_eV_per_atom": -1.55, "energy_above_hull_meV_per_atom": 55, "cohesive_energy_eV_per_atom": 3.23, "band_gap_eV": 2.36, "gap_is_direct": false, "least_direct_gap_eV": 2.53, "density_g_per_cm3": 2.57, "volume_Å3_per_atom": 13.13, "magnetic_order": "none", "dimensions_of_bonding": 3, "is_polar": true, "nearest_neighbours_Å": {"Li–F": 1.85, "Li–As": 2.56}, "neighbours": {"Li1": "2 F at 1.85 and 1.92 Å (142° apart), 1 Li at 2.36 Å and 2 As at 2.70 Å [LiF₂As₂, with angles of 94, 106, 108 and 142°]", "Li2": "1 F at 1.91 Å, 3 As (2 at 2.62 and 1 at 2.84 Å) and 4 Li (1 at 2.68, 2 at 2.70 and 1 at 2.76 Å)", "Li3": "1 F at 1.97 Å, 5 Li (1 at 2.36 and 4 at 2.68 to 2.76 Å) and 3 As (1 at 2.56 and 2 at 2.71 Å)", "Li4": "2 F at 2.17 Å (170° apart), 6 Li (2 at 2.73, 2 at 2.87 and 2 at 2.95 Å) and 3 As (1 at 2.76, 1 at 2.82 and 1 at 2.91 Å)", "As": "11 Li at 2.56 to 2.91 Å", "F": "6 Li at 1.85 to 2.17 Å [FLi₆ octahedron, uneven bonds, angles 75 to 100°]"}, "lowest_mixture_of_other_formulas": [{"formula": "Li3As", "space_group": "P6_3/mmc", "share_of_atoms": 0.667, "formation_energy_eV_per_atom": -0.823, "structure_is_from": "the Materials Project"}, {"formula": "LiF", "space_group": "Fm-3m", "share_of_atoms": 0.333, "formation_energy_eV_per_atom": -3.171, "structure_is_from": "the Materials Project"}], "energy_above_that_mixture_meV_per_atom": 55}, "notes_on_the_results": {"notes": ["Through its 2 to 3 As and 1 to 2 F, each Li shares a face with 0 to 1 Li, edges with 5 to 10 Li, and corners with 17 to 21 Li (Li–F/As–Li 76 to 172°).", "No moments survive from a start with parallel spins.", "The band gap is indirect, from the zone-boundary point k = (0, 1, 0) to Γ. The least direct gap lies at a point near k = (0, 0.17, 0). Here k is in the reciprocal axes of the conventional cell."]}, "run_times": {"relaxation_and_ground_state": ["r²SCAN single point, 2 runs (12 atoms): 22 s (72 k-points, spin-polarised) and 22 s (240 k-points) on 4 vCPUs (Intel Xeon).", "r²SCAN relaxation (12 atoms, 72 k-points, 5 steps): 20 s on 4 vCPUs (Intel Xeon).", "r²SCAN single point with band energies, 3 runs (12 atoms, 72 k-points): from 14 s (bands at 11 k-points) to 20 s (bands at 82 k-points) on 4 vCPUs (Intel Xeon), summing to 49 s.", "Together these used 7.5 vCPU-minutes."]}}